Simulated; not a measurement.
{"formula": "Sr3BiO3Cl3", "space_group": "Pnma", "property": "band gap", "method": {"name": "HSE06, without phonons or spin–orbit coupling, but for the values that name the coupling", "program": "dft", "known_error": "In our tests on 56 compounds of Tl, Pb or Bi, HSE06 without spin–orbit coupling missed the measured gap by 0.5 eV on average, and was usually too wide."}, "notes": ["The change that spin–orbit coupling makes to the gap is from HSE06 made self-consistent with it.", "HSE06's band edges weren't searched for again with the coupling, so its gap with that may really be narrower.", "In our tests on 16 gaps under 4 eV, HSE06 with the coupling was 0.2 eV narrower than measured on average, and it can be 1 eV narrower in an ionic crystal.", "Coordinates of k are in the reciprocal axes of the conventional cell."], "caution": "The crystal's structure or ground state is in some doubt; see the notes after the results.", "values": {"band_gap_eV": 5.21, "gap_type": "indirect, but nearly direct", "valence_top_at": "Γ", "conduction_bottom_at": "zone-boundary point k = (0, 0.5, 0.5)", "least_direct_gap_eV": 5.23, "least_direct_gap_at": "Γ", "band_gap_with_spin_orbit_eV": 5.06, "least_direct_gap_with_spin_orbit_eV": 5.07}, "structure": {"cell": {"a": 6.696, "b": 11.484, "c": 11.662}, "sites": [["Sr", "4c", 0.1533, 0.25, 0.0306], ["Sr", "8d", 0.1685, 0.0704, 0.3907], ["Bi", "4c", 0.0979, 0.25, 0.6302], ["O", "4c", 0.2927, 0.25, 0.4925], ["O", "8d", 0.0773, 0.624, 0.4501], ["Cl", "4c", 0.4154, 0.25, 0.2301], ["Cl", "8d", 0.0994, 0.5061, 0.1431]], "relaxed_in": "r²SCAN", "starting_structure": "a calculated one from the Materials Project"}, "ground_state": {"method": "r²SCAN", "program": "dft", "energy_above_hull_meV_per_atom": 0, "band_gap_eV": 4.47, "band_gap_with_spin_orbit_eV": 4.31, "magnetic_order": "none"}, "notes_on_the_results": {"notes": ["The remaining notes are on the crystal's structure and ground state.", "The ground state's band edges weren't searched for again with spin–orbit coupling, so its gap with that may be too wide."]}, "run_times": {"this_property": ["HSE06 single point with band energies (40 atoms, 12 k-points, bands at 6 k-points): 45 s on 32 vCPUs (AMD EPYC).", "HSE06 single point with band energies (40 atoms, 4 k-points, bands at 2 k-points): 32 s on 16 vCPUs (AMD EPYC).", "HSE06+SOC single point with band energies (40 atoms, 4 k-points, bands at 2 k-points): 2.9 min on 32 vCPUs (AMD EPYC).", "Together these used 2.1 vCPU-hours."]}}